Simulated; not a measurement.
{"material": "amorphous As₃₁Ge₂₂Te₄₇", "nominal_atomic_percent": {"As": 31.0, "Ge": 22.0, "Te": 47.0}, "how_its_cells_were_made": "A learned potential (a NEP) cooled 6 melts of about 100 atoms (starting temperature 1200 K) at 0.7 K/ps, under 0.3 GPa, and another, PET-MAD, annealed them. VASP, in r²SCAN+rVV10 without spin, then relaxed each glass's atoms and volume at 0 K. The melts were cooled under a load, which was chosen to bring six trial glasses near their measured densities. So fast a quench leaves more disorder than a real glass has, and the composition may really crystallise or unmix.", "cell": "Number 3 of 6. One cell's values scatter about the glass's.", "atoms_in_the_cell": {"As": 30, "Ge": 22, "Te": 46}, "structure": {"method": "A learned potential's quench, last relaxed in r²SCAN+rVV10 by our DFT code.", "cubic_cell_side_angstrom": 14.5, "positions_angstrom": {"As": [[2.74, 4.85, 12.26], [5.47, 10.03, 4.4], [4.46, 1.76, 12.02], [1.23, 7.56, 13.96], [10.93, 7.7, 3.32], [9.84, 12.33, 2.82], [4.81, 8.34, 2.67], [4.99, 6.29, 4.06], [11.7, 13.65, 14.14], [8.22, 9.3, 0.32], [1.08, 7.57, 1.94], [1.07, 13.94, 12.83], [11.97, 12.3, 1.7], [5.46, 6.45, 9.24], [1.27, 1.6, 11.59], [12.29, 9.09, 10.62], [13.23, 3.72, 1.94], [6.07, 1.56, 7.37], [13.88, 0.39, 14.42], [8.96, 8.78, 8.34], [4.32, 2.97, 4.5], [4.72, 4.07, 10.97], [2.68, 2.69, 13.47], [6.42, 3.81, 6.43], [7.96, 12.1, 8.54], [6.65, 4.62, 12.46], [3.23, 11.01, 4.77], [9.16, 6.46, 7.52], [11.2, 9.81, 8.44], [13.27, 12.45, 7.37]], "Ge": [[8.89, 8.31, 10.74], [9.63, 0.26, 2.74], [13.69, 2.23, 12.78], [8.02, 11.56, 1.34], [7.34, 4.99, 8.47], [10.07, 11.62, 9.73], [7.71, 6.48, 5.4], [12.2, 0.07, 8.32], [2.16, 14.05, 6.57], [13.36, 14.02, 3.06], [14.1, 7.76, 9.56], [10.39, 8.23, 0.93], [7.19, 8.1, 2.17], [12.52, 3.96, 9.49], [6.0, 14.25, 5.3], [4.92, 12.38, 13.25], [3.78, 7.18, 6.0], [11.51, 5.56, 7.76], [8.51, 2.65, 5.39], [13.98, 9.44, 1.82], [2.68, 3.15, 6.31], [2.05, 9.91, 13.86]], "Te": [[9.78, 5.9, 14.37], [7.45, 5.59, 1.46], [1.86, 8.86, 5.47], [1.11, 11.44, 1.3], [6.5, 2.16, 13.68], [9.46, 4.81, 3.97], [0.78, 13.07, 8.84], [11.39, 2.69, 11.52], [3.67, 0.51, 3.94], [9.14, 13.49, 6.62], [11.91, 13.23, 10.61], [14.05, 1.98, 8.62], [8.16, 3.6, 10.51], [5.86, 12.06, 2.75], [13.66, 6.08, 3.04], [12.55, 9.69, 4.0], [13.98, 4.51, 14.07], [4.61, 12.48, 10.64], [9.07, 10.62, 11.92], [14.41, 5.37, 10.61], [1.29, 10.94, 11.54], [2.85, 4.73, 3.08], [12.45, 9.16, 14.18], [7.31, 13.26, 13.98], [11.47, 0.79, 4.49], [11.02, 6.86, 11.18], [13.41, 7.23, 7.11], [0.84, 2.3, 2.69], [6.89, 13.94, 10.04], [4.2, 12.2, 6.9], [4.79, 3.35, 1.12], [10.39, 1.28, 0.45], [8.65, 8.85, 4.33], [9.78, 1.16, 8.23], [3.6, 6.39, 14.18], [2.7, 5.43, 7.62], [6.51, 7.52, 11.4], [0.29, 2.27, 5.52], [5.68, 8.38, 7.37], [7.33, 1.4, 3.23], [11.75, 4.26, 5.53], [14.49, 12.43, 5.03], [1.97, 8.79, 9.91], [3.2, 14.02, 14.47], [4.66, 9.91, 13.95], [3.53, 1.52, 8.23]]}}, "density": {"method": "The volume that VASP's r²SCAN+rVV10 gave after the learned potential's quench.", "known_error": "It was about 4% under the measured density in 32 chalcogenide glasses and films.", "g_per_cm3": 5.29}, "thermal_conductivity": {"method": "Calculated by the harmonic theory of Allen and Feldman, in r²SCAN+rVV10 without spin, by our plane-wave PAW DFT code. That relaxed the cell's atoms again at its volume, to 0.003 eV/Å, and found its force constants by perturbation theory, at 300 eV and Γ. They were interpolated to 4×4×4 wavevectors, with the long-ranged forces of the Born charges. A mode's diffusivity sums its couplings to the others by the heat flux, and we gave that sum's delta function a Gaussian's standard deviation of 0.34 meV, which is four spacings of the lower half of the modes. The modes have Bose–Einstein statistics, and the structure is frozen at every temperature. Anharmonicity, the long free paths of sound waves, any electrons' heat and a film's interfaces are left out.", "known_error": "It usually reads low, and it failed its check on changes. For about 35 chalcogenide glasses and films at room temperature, it gave a median of about 0.75 of the measured value, and 0.6 to 1.15 for eight in ten. Most bulk selenides read about 0.7, as did Ge₂Sb₂Te₅, the best-measured film, while one laboratory's films and two Te-rich glasses mostly read high. It followed the changes among bulk Ge–Ga–Se glasses, but among like tellurides it did worse than assuming none. Other temperatures are unchecked, and many such glasses soften or crystallise below 600 K.", "at_300_k_w_per_m_k": 0.147, "along_x_y_and_z_at_300_k_w_per_m_k": [0.162, 0.153, 0.127], "by_temperature_w_per_m_k": {"100 K": 0.137, "150 K": 0.143, "200 K": 0.145, "250 K": 0.147, "300 K": 0.147, "400 K": 0.148, "500 K": 0.148, "600 K": 0.149}}, "dielectric_response": {"method": "Perturbation theory in r²SCAN+rVV10 by our DFT code, on one shifted k-point, with the ions' part from the harmonic modes at Γ. One soft mode can dominate that part in a cell.", "known_error": "These weren't checked against measurements, and defect levels in a quenched cell's gap can inflate them. In 99 chalcogenide cells the electronic constant was a median 6% above that of a method in VASP, and the static one 9%. In this cell, the program warned that the k-points may be too few for this response.", "electronic_dielectric_constant": 18.6, "static_dielectric_constant": 28.4, "mean_born_charges_e": {"As": 0.23, "Ge": 2.08, "Te": -1.15}}, "run_times": ["r²SCAN+rVV10 relaxation, perturbation theory with a field and Allen–Feldman sums in our DFT code (98 atoms): 1,022 s on 16 vCPUs (AMD EPYC)."]}